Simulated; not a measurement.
{"formula": "PdAuZn6", "space_group": "P4/mmm", "property": "Mössbauer parameters", "of": {"nucleus": "197Au"}, "method": {"name": "r²SCAN", "program": "dft", "known_error": "Those of linear gold(I) were 11 to 38% too small, and those of square-planar gold(III) up to 1.9 mm/s off, most of all where the measured one is near zero."}, "notes": ["Spin–orbit coupling is left out, which can move the gradients at and beside Au. In our tests it moved some heavy elements' by next to nothing, and Bi's in Bi₂Se₃ by over half.", "The line was fitted to shifts from −1.47 to +2.45 mm/s, so one outside that range may be further off."], "caution": "Some of these results are doubtful; see the notes after them.", "values": {"sites": {"Au": {"isomer_shift_mm_per_s": null, "quadrupole_splitting_mm_per_s": 0.05}}}, "structure": {"cell": {"a": 3.844, "c": 7.755}, "sites": [["Pd", "1a", 0, 0, 0], ["Au", "1b", 0, 0, 0.5], ["Zn", "1c", 0.5, 0.5, 0], ["Zn", "1d", 0.5, 0.5, 0.5], ["Zn", "4i", 0, 0.5, 0.2441]], "relaxed_in": "r²SCAN", "starting_structure": "a calculated one from the Alexandria database"}, "ground_state": {"method": "r²SCAN", "program": "dft", "energy_above_hull_meV_per_atom": 31, "magnetic_order": "none"}, "notes_on_the_results": {"notes": ["The parameters are for atoms at rest. Velocities are for the γ ray of 77.3 keV. The splitting has the sign of eQVzz, for the ground level's tabulated quadrupole moment Q of +547 mb (Stone, IAEA, INDC(NDS)-0833, 2021).", "At Au the isomer shift comes out as +3.18 mm/s.", "At Au, a coarser mesh of k-points changes the quadrupole splitting by 0.02 mm/s.", "So its gradient, in 10²¹ V/m², isn't given as a value: Vzz = +0.46 along c and η = 0.", "By Löwdin's projections in the DFT code, Au's d orbitals hold 9.76 electrons, and dxy + dx²−y² − (dxz + dyz)/2 − dz² is 0.00, with z along the axis of Vzz. These counts move charge from anions to cations, so they compare only between sites with like neighbours, and to about 0.03 electron. A positive imbalance makes Vzz more positive, but uneven p orbitals, which aren't counted, often outweigh it.", "The isomer shift is against a source in Pt, from the density at the nucleus by a straight line that is fitted to the measured shifts of 12 sites. It misses those by nearly a fifth of their range, so the shift isn't given as a value."]}, "run_times": {"this_property": ["r²SCAN single point with electric field gradients (8 atoms, 3,388 k-points): 28 s on 4 vCPUs (Intel Xeon).", "r²SCAN single point with electric field gradients on a coarser k-mesh as a check (8 atoms, 1,568 k-points): 43 s on 4 vCPUs (Intel Xeon).", "r²SCAN single point (8 atoms, 810 k-points): 30 s on 4 vCPUs (AMD EPYC).", "Together these used 6.7 vCPU-minutes."]}}